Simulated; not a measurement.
{"formula": "Li8Mn2Fe2O11", "space_group": "P1", "property": "band gap", "method": {"name": "HSE06, without phonons or spin–orbit coupling", "program": "dft", "known_error": "In our tests on 44 magnetic insulators of 3d metals, HSE06 missed the measured gap, mostly an edge of absorption, by 0.7 eV on average, and was usually too wide."}, "notes": ["Whether the gap is direct is judged in the zone of the magnetic cell, which is twice as large as the crystal's primitive cell and folds its bands.", "The remaining notes are on the crystal's structure and ground state.", "r²SCAN+U can choose the wrong magnetic order, or give one to a crystal that really has none."], "structure": {"cell": {"a": 5.087, "b": 5.073, "c": 8.55, "alpha": 86.02, "beta": 75.13, "gamma": 80.07}, "sites": [["Li", "1a", 0, 0, 0], ["Li", "1a", 0.0563, 0.2948, 0.4141], ["Li", "1a", 0.1419, 0.4902, 0.8413], ["Li", "1a", 0.2933, 0.0077, 0.7033], ["Li", "1a", 0.4392, 0.414, 0.527], ["Li", "1a", 0.575, 0.7397, 0.9253], ["Li", "1a", 0.7205, 0.0192, 0.3288], ["Li", "1a", 0.8181, 0.5263, 0.1787], ["Mn", "1a", 0.2544, 0.7493, 0.2381], ["Mn", "1a", 0.7267, 0.2347, 0.7573], ["Fe", "1a", 0.4226, 0.2438, 0.0924], ["Fe", "1a", 0.8454, 0.7272, 0.6038], ["O", "1a", 0.077, 0.1028, 0.2188], ["O", "1a", 0.0604, 0.3613, 0.6373], ["O", "1a", 0.2029, 0.6224, 0.0609], ["O", "1a", 0.3919, 0.1294, 0.8817], ["O", "1a", 0.4478, 0.4182, 0.2954], ["O", "1a", 0.525, 0.5807, 0.7091], ["O", "1a", 0.5865, 0.8786, 0.1544], ["O", "1a", 0.672, 0.0976, 0.5643], ["O", "1a", 0.7713, 0.3524, 0.954], ["O", "1a", 0.9281, 0.6639, 0.3759], ["O", "1a", 0.9349, 0.8872, 0.7817]], "relaxed_in": "r²SCAN+U (U = 1.7 eV on Mn and 2.5 eV on Fe)", "starting_structure": "a calculated one from the Open Quantum Materials Database"}, "values": {"band_gap_eV": 2.47, "gap_type": "indirect", "least_direct_gap_eV": 2.59, "sizes_of_the_largest_moments_within_atomic_spheres_μB": {"Fe": 3.99, "Mn": 2.68, "O": 0.2}}, "ground_state": {"method": "r²SCAN+U", "program": "dft", "energy_above_hull_meV_per_atom": 63, "band_gap_eV": 1.37, "magnetic_order": "antiferromagnetic"}, "run_times": {"this_property": ["HSE06 single point with band energies (46 atoms, 20 k-points, bands at 8 k-points, spin-polarised): 4.7 min on 16 vCPUs (Intel Xeon)."]}}